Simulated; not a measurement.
{"formula": "Ni9Se8", "space_group": "Fm-3m", "property": "magnetocrystalline anisotropy and orbital moments", "method": {"name": "r²SCAN with spin–orbit coupling, by second variation with a local stand-in for r²SCAN's exchange–correlation kernel in the spins' response", "program": "dft", "known_error": "We haven't tested its orbital moments against measurements."}, "notes": ["Orbital moments are means over a site's atoms, within atomic spheres, in second variation, and positive where parallel to the atom's spin.", "The finest k-mesh has 125 points, with 160 empty bands and a smearing of 0.1 eV.", "An element's sites are numbered as they come in the structure.", "The remaining notes are on the crystal's structure and ground state.", "r²SCAN can give a metal moments that are too large, or that the real one lacks, and can choose the wrong order."], "caution": "The crystal's structure or ground state is in some doubt; see the notes after the results.", "values": {"anisotropy_constant_MJ_per_m3": null, "spin_magnetisation_T": 0.16, "orbital_moments_μB": {"spins along a": {"Ni1": 0.061, "Ni2": 0.018}}}, "structure": {"cell": {"a": 10.485}, "sites": [["Ni", "4a", 0, 0, 0], ["Ni", "32f", 0.3765, 0.3765, 0.3765], ["Se", "8c", 0.25, 0.25, 0.25], ["Se", "24e", 0.2396, 0, 0]], "relaxed_in": "r²SCAN", "starting_structure": "a calculated one from the Open Quantum Materials Database"}, "ground_state": {"method": "r²SCAN", "program": "dft", "energy_above_hull_meV_per_atom": 22, "magnetic_order": "ferromagnetic"}, "notes_on_the_results": {"notes": ["Spin–orbit coupling is added to the collinear state by second variation. In r²SCAN the spin moments within atomic spheres are Ni1 1.08, Ni2 0.27, Se2 0.07 μB.", "The crystal and its order are cubic, so to second order in the coupling no direction is favoured. The fourth-order constant that is left isn't calculated. In a metal it is usually some hundredths of a MJ/m³, but can be much more where an atom has a large orbital moment.", "The remaining notes are on the crystal's structure and ground state.", "Learned potentials relaxed some other structures of this formula and put them higher, and DFT didn't calculate them, so one may still be lower.", "The Ni ions lie on a symmetry axis and, by a rough count from the net moment, may have their d level partly filled. Uniform strains that split it led to no clearly lower state, but no run started from a Jahn–Teller distortion that alternates from ion to ion. So r²SCAN could have missed a gap that needs such a distortion, or an order of the orbitals or charges."]}, "run_times": {"this_property": ["r²SCAN single point with force-theorem magnetic anisotropy (17 atoms, 5×5×5 k-mesh, spin-polarised): 2.6 min on 4 vCPUs (Intel Xeon)."]}}